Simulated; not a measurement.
{"formula": "Sc4GaCBi", "space_group": "Cmcm", "property": "electric field gradients and quadrupole couplings", "method": {"name": "r²SCAN", "program": "dft", "known_error": "In our tests on 74 crystals, 83 quadrupole couplings of various elements lay typically 10% from the measured ones, and within 25% four times in five, though small ones can be far off."}, "notes": ["The gradients are for atoms at rest. Vzz is the tensor's principal value of largest size. A coupling is the size of eQVzz/h, for the isotope's tabulated quadrupole moment Q (Stone, IAEA, INDC(NDS)-0833, 2021, and for Bi arXiv:2503.19488). A site's number counts its element's sites in the structure's order. The gradients are calculated with harder PAW data than usual, which can change the gradients at elements other than Bi by about a tenth.", "Spin–orbit coupling is left out, which can move the gradients at and beside Bi. In our tests it moved some heavy elements' by next to nothing, and Bi's in Bi₂Se₃ by over half."], "caution": "Some of these results are doubtful; see the notes after them.", "structure": {"cell": {"a": 6.258, "b": 14.741, "c": 6.267}, "sites": [["Sc", "4c", 0, 0.0878, 0.25], ["Sc", "4c", 0, 0.4007, 0.25], ["Sc", "8d", 0.25, 0.25, 0], ["Ga", "4c", 0, 0.886, 0.25], ["C", "4c", 0, 0.2476, 0.25], ["Bi", "4c", 0, 0.6026, 0.25]], "relaxed_in": "r²SCAN", "starting_structure": "a calculated one from the Alexandria database"}, "values": {"sites": {"Sc1": {"Vzz_1e21_V_per_m2": -5.33, "asymmetry": 0.39, "isotope": "45Sc", "quadrupole_coupling_size_MHz": 28.3, "highest_NQR_line_MHz": 5.98}, "Sc2": {"Vzz_1e21_V_per_m2": -5.39, "asymmetry": 0.46, "isotope": "45Sc", "quadrupole_coupling_size_MHz": 28.7, "highest_NQR_line_MHz": 6.01}, "Sc3": {"Vzz_1e21_V_per_m2": -11.5, "asymmetry": 0.34, "isotope": "45Sc", "quadrupole_coupling_size_MHz": 60.9, "highest_NQR_line_MHz": 12.9}, "Ga": {"Vzz_1e21_V_per_m2": -2.32, "asymmetry": 0.13, "isotope": "69Ga", "quadrupole_coupling_size_MHz": 9.61, "highest_NQR_line_MHz": 4.82}, "C": {"Vzz_1e21_V_per_m2": 0.73, "asymmetry": 0.15}, "Bi": {"Vzz_1e21_V_per_m2": -15.0, "asymmetry": 0.21, "Vzz_axis": "along b (towards a neighbouring Sc)", "isotope": "209Bi", "quadrupole_coupling_size_MHz": 153, "highest_NQR_line_MHz": 25.5}}}, "ground_state": {"method": "r²SCAN", "program": "dft", "energy_above_hull_meV_per_atom": 36, "magnetic_order": "none"}, "notes_on_the_results": {"notes": ["By Löwdin's projections, Bi's p orbital along the axis of Vzz holds 1.37 electrons, and the two across it 1.33 each on average. These counts move charge from anions to cations, so they compare only between sites with like neighbours, and to about 0.03 electron. In our tests an imbalance of under 0.2 electron followed the gradient poorly.", "At Sc1, Sc2, Sc3, Ga and C, a coarser mesh of k-points may change the gradient by up to a quarter, or by 0.04 × 10²¹ V/m² where it is small."]}, "run_times": {"this_property": ["r²SCAN single point with electric field gradients, 2 runs (14 atoms, 800 eV cutoff): 31 s (320 k-points) and 51 s (600 k-points) on 16 vCPUs (AMD EPYC).", "r²SCAN single point (14 atoms, 320 k-points): 17 s on 16 vCPUs (AMD EPYC).", "Together these used 26 vCPU-minutes."]}}